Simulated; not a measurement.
{"material": "Rh₂Sn on Si(111)", "family": "metallic compounds on silicon and germanium", "design": {"semiconductor": "Si", "face": "(111)", "contact": "Rh2Sn"}, "name": "Rh₂Sn on Si(111)", "semiconductor": "Si", "semiconductor_face": "(111)", "contact": "Rh2Sn", "contact_structure": "relaxed from COD 1522864", "contact_space_group": "Pnma", "spin": "none, so any magnetic order is left out", "terminating_element": null, "segregated_element": null, "method": "Periodic cells of alternating semiconductor and contact, each with two interfaces and its own orientation of the contact, which takes the strain. The learned potential PET-MAD chose each cell's endings and arrangement. Our DFT code then relaxed all but the semiconductor's middle in r²SCAN (PAW, 480 eV). A barrier joins r²SCAN's Fermi level to the bulk's HSE06 band edges through the electrostatic potential in that middle, with spin–orbit coupling in the valence edge. It and the interface energy are means of the cell's two interfaces. The interface energy is against the bulk semiconductor and the strained contact, whose strain energy is the learned potential's, at the chemical potentials given, and against the pure element for any added atoms. A relaxation has settled once its forces are under 0.12 eV/Å and the next step promises under 0.03 eV, or once they are under 0.35 eV/Å and two steps have gained under 0.03 eV.", "check_against_measurements": {"summary": "This method failed its comparison with measurements on such contacts. Against published barriers of 12 compound contacts on Si and Ge, half of them sputtered nitrides and most with one reading, it was 0.30 eV off (root mean square). The difference between two contacts was 0.36 eV off, which is worse than the 0.26 eV of predicting none, and had the right sign in only 7 of 18 pairs that differ by 0.2 eV or more. Three of the nitrides, including the worst miss, had an amorphous layer at the interface, which the calculation lacks, but it fails without them too. SiGe and interface energies are unchecked. So these values are this method's, and aren't known to be a real contact's.", "properties": {}}, "notes": ["every interface is clean and at 0 K; the search lets the outer 3 to 4 Å of each crystal mix, which for a reactive metal can take up most or all of the contact, as that may be only 11 Å thick", "the search is short and can miss the lowest arrangement, and the barriers have no image lowering or band bending", "the k-mesh is shifted to leave out the zone's centre, so states at a band's very edge aren't sampled; a negative barrier means that the Fermi level lies in the band, and its size is rough", "VASP supplied the band edges' small steps from the k-mesh to the true extrema, and the spin–orbit shift"], "caution": "Some of these results are doubtful; see the notes after them.", "electron_barrier_eV": 0.62, "hole_barrier_eV": 0.5, "hse06_band_gap_eV": 1.12, "interface_energy_J_per_m2": -1.01, "values_are": "means over the cells", "cells_without_a_result": 0, "barrier_standard_error_eV": 0.1, "barrier_standard_error_is": "from the difference between a cell's two interfaces", "chemical_potentials_against_the_elements_eV": {"Si": 0.0, "Rh": -0.31, "Sn": -0.62}, "cells": [{"contact_face": "(100)", "contact_strains_percent": [5.1, -4.4], "area_angstrom2": 102.5, "formula": "Rh70Si126Sn30", "electron_barrier_eV": 0.59, "hole_barrier_eV": 0.53, "interface_energy_J_per_m2": -1.01, "rough_electron_barriers_at_the_semiconductors_upper_and_lower_faces_from_the_field_in_its_middle_eV": [0.64, 0.53], "depth_of_the_deepest_atom_whose_bonding_differs_from_the_bulks_angstrom": 3.9, "k_mesh": [4, 2, 1], "largest_force_eV_per_angstrom": 0.07, "relaxation_settled": true, "thickest_mixed_layer_angstrom": 4.5, "contact_atoms": 100, "contact_atoms_over_3.6_angstrom_from_the_semiconductors": 43, "structure_from_the_learned_potential": {"lattice_angstrom": [[7.693, 0.0, 0.0], [0.0, 13.324, 0.0], [-3.165, -0.415, 39.112]], "species": ["Rh", "Rh", "Rh", "Rh", "Rh", "Rh", "Sn", "Sn", "Si", "Sn", "Sn", "Rh", "Sn", "Rh", "Sn", "Si", "Rh", "Rh", "Rh", "Si", "Si", "Si", "Rh", "Si", "Rh", "Si", "Rh", "Si", "Rh", "Si", "Rh", "Rh", "Si", "Si", "Si", "Rh", "Si", "Si", "Si", "Rh", "Si", "Rh", "Si", "Si", "Si", "Si", "Si", "Si", "Si", "Si", "Si", "Si", "Si", "Si", "Si", "Si", "Si", "Si", "Si", "Si", "Si", "Si", "Si", "Si", "Si", "Si", "Si", "Si", "Si", "Si", "Si", "Si", "Si", "Si", "Si", "Si", "Si", "Si", "Si", "Si", "Si", "Si", "Si", "Si", "Si", "Si", "Si", "Si", "Si", "Si", "Si", "Si", "Si", "Si", "Si", "Si", "Si", "Si", "Si", "Si", "Si", "Si", "Si", "Si", "Si", "Si", "Si", "Si", "Si", "Si", "Si", "Si", "Si", "Si", "Si", "Si", "Si", "Si", "Si", "Si", "Si", "Si", "Si", "Si", "Si", "Si", "Si", "Si", "Si", "Si", "Si", "Si", "Si", "Si", "Si", "Si", "Si", "Si", "Rh", "Rh", "Rh", "Si", "Si", "Si", "Si", "Rh", "Rh", "Rh", "Si", "Rh", "Si", "Si", "Si", "Si", "Rh", "Rh", "Si", "Rh", "Rh", "Si", "Si", "Rh", "Rh", "Rh", "Rh", "Sn", "Rh", "Sn", "Si", "Sn", "Sn", "Rh", "Sn", "Si", "Rh", "Rh", "Sn", "Rh", "Rh", "Rh", "Rh", "Sn", "Sn", "Sn", "Sn", "Sn", "Sn", "Rh", "Rh", "Rh", "Rh", "Rh", "Rh", "Rh", "Rh", "Rh", "Rh", "Rh", "Rh", "Sn", "Sn", "Sn", "Sn", "Sn", "Sn", "Rh", "Rh", "Rh", "Rh", "Rh", "Rh", "Rh", "Rh", "Rh", "Rh", "Rh", "Rh", "Sn", "Sn", "Sn", "Sn", "Sn", "Sn", "Rh", "Rh", "Rh"], "cartesian_positions_angstrom": [[1.977, 2.908, -15.668], [1.719, 12.077, -15.366], [2.168, 7.159, -15.59], [5.384, 9.387, -15.335], [5.538, 1.479, -14.277], [5.981, 5.443, -14.749], [2.825, 9.746, -14.758], [2.99, 0.857, -14.39], [0.141, 6.94, -14.423], [3.222, 4.879, -14.417], [7.049, 12.763, -14.371], [0.284, 9.298, -14.26], [-0.112, 3.203, -14.056], [4.48, 11.852, -14.226], [4.543, 7.551, -13.516], [6.066, 10.252, -13.196], [1.851, 7.182, -12.764], [5.28, 3.702, -12.5], [2.324, 3.001, -12.674], [6.65, 5.732, -12.553], [5.509, 1.025, -12.038], [3.086, 11.764, -12.39], [0.779, 11.811, -12.408], [0.925, 9.491, -12.049], [6.685, 8.094, -11.868], [1.833, 0.654, -11.787], [-0.102, 1.972, -11.61], [2.73, 5.312, -11.586], [5.29, 11.917, -11.511], [3.858, 2.61, -10.954], [4.046, 7.473, -10.79], [0.446, 5.911, -10.638], [6.593, 3.908, -10.557], [5.182, 9.605, -10.658], [1.329, 3.593, -10.515], [2.712, 10.035, -10.659], [1.795, 7.841, -10.422], [3.77, 0.242, -10.462], [7.318, 13.01, -10.65], [4.442, 4.766, -9.954], [6.014, 6.586, -10.043], [7.389, 10.501, -10.14], [3.847, 6.784, -8.393], [1.901, 10.023, -8.399], [5.786, 3.404, -8.252], [0.106, 6.585, -8.261], [1.863, 3.301, -8.228], [5.806, 9.954, -8.266], [3.816, 0.001, -8.157], [7.632, -0.012, -8.305], [3.781, 4.496, -7.516], [3.847, 11.072, -7.498], [7.701, 11.109, -7.503], [5.81, 7.744, -7.465], [1.924, 7.854, -7.448], [5.748, 1.15, -7.489], [1.863, 1.086, -7.465], [0.0, 4.432, -7.382], [5.77, 7.773, -5.104], [1.923, 7.773, -5.104], [0.0, 11.104, -5.104], [5.77, 1.11, -5.104], [3.846, 11.104, -5.104], [1.923, 1.11, -5.104], [0.0, 4.442, -5.104], [3.846, 4.442, -5.104], [0.0, 8.883, -4.318], [3.846, 8.883, -4.318], [1.923, 12.214, -4.318], [0.0, 2.221, -4.318], [5.77, 12.214, -4.318], [3.846, 2.221, -4.318], [1.923, 5.552, -4.318], [5.77, 5.552, -4.318], [0.0, 8.883, -1.963], [3.846, 8.883, -1.963], [1.923, 12.214, -1.963], [0.0, 2.221, -1.963], [5.77, 12.214, -1.963], [3.846, 2.221, -1.963], [1.923, 5.552, -1.963], [5.77, 5.552, -1.963], [1.923, 9.993, -1.178], [5.77, 9.993, -1.178], [3.846, 13.324, -1.178], [1.923, 3.331, -1.178], [0.0, 0.0, -1.178], [5.77, 3.331, -1.178], [3.846, 6.662, -1.178], [0.0, 6.662, -1.178], [1.923, 9.993, 1.178], [5.77, 9.993, 1.178], [3.846, 13.324, 1.178], [1.923, 3.331, 1.178], [7.693, 13.324, 1.178], [5.77, 3.331, 1.178], [3.846, 6.662, 1.178], [7.693, 6.662, 1.178], [3.846, 11.104, 1.963], [0.0, 11.104, 1.963], [5.77, 1.11, 1.963], [3.846, 4.442, 1.963], [1.923, 1.11, 1.963], [0.0, 4.442, 1.963], [5.77, 7.773, 1.963], [1.923, 7.773, 1.963], [3.846, 11.104, 4.318], [7.693, 11.104, 4.318], [5.77, 1.11, 4.318], [3.846, 4.442, 4.318], [1.923, 1.11, 4.318], [7.693, 4.442, 4.318], [5.77, 7.773, 4.318], [1.923, 7.773, 4.318], [5.77, 12.214, 5.104], [1.923, 12.214, 5.104], [0.0, 2.221, 5.104], [5.77, 5.552, 5.104], [3.846, 2.221, 5.104], [1.923, 5.552, 5.104], [0.0, 8.883, 5.104], [3.846, 8.883, 5.104], [5.835, 5.538, 7.383], [5.807, 12.222, 7.412], [-0.025, 8.816, 7.441], [0.004, 2.214, 7.47], [3.8, 2.29, 7.48], [1.948, 5.536, 7.527], [1.887, 12.18, 7.507], [3.836, 8.893, 7.557], [3.937, 6.632, 8.185], [3.872, 0.028, 8.171], [5.744, 3.36, 8.281], [5.787, 10.026, 8.292], [-0.016, 13.31, 8.289], [-0.002, 6.607, 8.371], [1.855, 9.968, 8.335], [1.833, 3.352, 8.483], [0.06, 8.934, 9.939], [3.544, 2.076, 10.005], [2.57, 12.69, 10.163], [4.951, 6.197, 10.269], [6.935, 2.093, 10.338], [4.957, -0.023, 10.393], [6.29, 10.778, 10.504], [5.583, 3.946, 10.619], [7.35, 13.047, 10.607], [7.362, 6.188, 10.699], [1.146, 10.928, 10.785], [1.15, 3.556, 10.847], [1.487, 1.285, 10.898], [1.711, 7.252, 10.938], [3.368, 4.226, 11.406], [6.207, 8.075, 11.58], [3.892, 7.554, 11.819], [5.411, 1.552, 12.143], [3.856, 9.896, 12.309], [5.202, 11.828, 12.284], [1.686, 9.175, 12.196], [3.385, 0.481, 12.249], [7.099, 4.406, 12.437], [1.684, 5.654, 12.734], [2.353, 11.873, 12.952], [4.809, 4.982, 13.095], [1.492, 1.56, 13.232], [6.94, 0.249, 13.808], [5.54, 8.99, 13.738], [0.201, 10.333, 13.879], [1.138, 3.793, 14.126], [7.361, 6.892, 14.259], [3.932, 2.695, 14.095], [6.677, 2.992, 14.314], [3.559, 7.069, 14.373], [4.072, 11.276, 14.432], [2.663, 9.531, 14.877], [6.147, 11.528, 15.265], [2.408, 0.198, 15.342], [2.811, 4.793, 15.355], [-0.131, 8.907, 16.129], [0.066, 0.286, 16.444], [0.082, 4.879, 16.13], [4.975, 9.232, 16.561], [5.22, 0.322, 16.748], [5.252, 4.564, 16.472], [1.422, 6.943, 16.946], [1.021, 11.166, 16.858], [1.105, 2.624, 17.006], [4.016, 6.836, 17.078], [3.618, 11.569, 16.748], [3.685, 2.373, 16.689], [6.543, 6.87, 17.935], [6.308, 11.338, 18.028], [6.356, 2.501, 17.953], [2.417, 9.184, 18.0], [2.337, 0.344, 18.206], [2.385, 4.646, 18.146], [5.018, 9.035, 19.205], [4.948, 0.224, 19.354], [4.996, 4.68, 19.173], [7.589, 9.131, 19.102], [7.53, 0.272, 19.247], [7.576, 4.716, 19.215], [3.733, 6.865, 19.729], [3.727, 11.291, 19.575], [3.665, 2.472, 19.559], [1.166, 6.937, 19.662], [1.143, 11.376, 19.574], [1.072, 2.496, 19.826], [6.253, 6.837, 20.719], [6.22, 11.308, 20.808], [6.13, 2.483, 20.74], [2.64, 9.107, 20.875], [2.544, 0.238, 20.971], [2.674, 4.677, 20.97], [0.078, 8.885, 21.766], [-0.099, 0.287, 21.92], [0.056, 4.571, 21.919], [5.173, 9.172, 21.983], [5.012, 0.205, 22.051], [5.145, 4.71, 22.029], [1.433, 6.727, 22.311], [1.071, 11.296, 22.203], [1.366, 2.379, 22.475], [3.949, 6.993, 22.555], [3.67, 11.232, 22.42], [3.87, 2.488, 22.522]]}, "structure_relaxed_in_r2scan": {"lattice_angstrom": [[7.693, 0.0, 0.0], [0.0, 13.324, 0.0], [-3.151, -0.342, 39.153]], "species": ["Rh", "Rh", "Rh", "Rh", "Rh", "Rh", "Sn", "Sn", "Si", "Sn", "Sn", "Rh", "Sn", "Rh", "Sn", "Si", "Rh", "Rh", "Rh", "Si", "Si", "Si", "Rh", "Si", "Rh", "Si", "Rh", "Si", "Rh", "Si", "Rh", "Rh", "Si", "Si", "Si", "Rh", "Si", "Si", "Si", "Rh", "Si", "Rh", "Si", "Si", "Si", "Si", "Si", "Si", "Si", "Si", "Si", "Si", "Si", "Si", "Si", "Si", "Si", "Si", "Si", "Si", "Si", "Si", "Si", "Si", "Si", "Si", "Si", "Si", "Si", "Si", "Si", "Si", "Si", "Si", "Si", "Si", "Si", "Si", "Si", "Si", "Si", "Si", "Si", "Si", "Si", "Si", "Si", "Si", "Si", "Si", "Si", "Si", "Si", "Si", "Si", "Si", "Si", "Si", "Si", "Si", "Si", "Si", "Si", "Si", "Si", "Si", "Si", "Si", "Si", "Si", "Si", "Si", "Si", "Si", "Si", "Si", "Si", "Si", "Si", "Si", "Si", "Si", "Si", "Si", "Si", "Si", "Si", "Si", "Si", "Si", "Si", "Si", "Si", "Si", "Si", "Si", "Si", "Si", "Rh", "Rh", "Rh", "Si", "Si", "Si", "Si", "Rh", "Rh", "Rh", "Si", "Rh", "Si", "Si", "Si", "Si", "Rh", "Rh", "Si", "Rh", "Rh", "Si", "Si", "Rh", "Rh", "Rh", "Rh", "Sn", "Rh", "Sn", "Si", "Sn", "Sn", "Rh", "Sn", "Si", "Rh", "Rh", "Sn", "Rh", "Rh", "Rh", "Rh", "Sn", "Sn", "Sn", "Sn", "Sn", "Sn", "Rh", "Rh", "Rh", "Rh", "Rh", "Rh", "Rh", "Rh", "Rh", "Rh", "Rh", "Rh", "Sn", "Sn", "Sn", "Sn", "Sn", "Sn", "Rh", "Rh", "Rh", "Rh", "Rh", "Rh", "Rh", "Rh", "Rh", "Rh", "Rh", "Rh", "Sn", "Sn", "Sn", "Sn", "Sn", "Sn", "Rh", "Rh", "Rh"], "cartesian_positions_angstrom": [[1.979, 2.826, -15.717], [1.694, 12.093, -15.356], [2.253, 7.086, -15.524], [5.342, 9.34, -15.322], [5.522, 1.527, -14.217], [6.049, 5.401, -14.715], [2.784, 9.718, -14.772], [2.973, 0.837, -14.369], [0.207, 6.899, -14.39], [3.276, 4.78, -14.49], [6.977, 12.776, -14.388], [0.239, 9.295, -14.268], [-0.104, 3.195, -14.094], [4.434, 11.828, -14.229], [4.469, 7.494, -13.55], [6.023, 10.246, -13.214], [1.845, 7.36, -12.705], [5.18, 3.716, -12.471], [2.29, 3.025, -12.668], [6.608, 5.669, -12.53], [5.432, 1.069, -12.0], [3.004, 11.799, -12.431], [0.677, 11.826, -12.414], [0.822, 9.513, -12.019], [6.578, 8.064, -11.952], [1.798, 0.695, -11.788], [-0.164, 1.973, -11.636], [2.712, 5.351, -11.613], [5.227, 11.919, -11.486], [3.784, 2.619, -10.914], [4.03, 7.543, -10.712], [0.418, 5.967, -10.648], [6.558, 3.9, -10.547], [5.177, 9.639, -10.695], [1.281, 3.642, -10.54], [2.685, 10.056, -10.72], [1.779, 7.892, -10.314], [3.703, 0.224, -10.452], [7.282, 13.039, -10.651], [4.401, 4.781, -9.95], [5.972, 6.575, -10.054], [7.34, 10.534, -10.146], [3.837, 6.767, -8.372], [1.883, 10.026, -8.443], [5.788, 3.404, -8.247], [0.12, 6.577, -8.274], [1.889, 3.299, -8.27], [5.828, 9.956, -8.256], [3.826, -0.021, -8.148], [7.643, -0.015, -8.306], [3.789, 4.488, -7.496], [3.845, 11.041, -7.508], [7.708, 11.113, -7.481], [5.805, 7.74, -7.464], [1.917, 7.867, -7.442], [5.756, 1.15, -7.492], [1.874, 1.091, -7.471], [0.011, 4.423, -7.387], [5.77, 7.773, -5.104], [1.923, 7.773, -5.104], [0.0, 11.104, -5.104], [5.77, 1.11, -5.104], [3.846, 11.104, -5.104], [1.923, 1.11, -5.104], [0.0, 4.442, -5.104], [3.846, 4.442, -5.104], [0.0, 8.883, -4.318], [3.846, 8.883, -4.318], [1.923, 12.214, -4.318], [0.0, 2.221, -4.318], [5.77, 12.214, -4.318], [3.846, 2.221, -4.318], [1.923, 5.552, -4.318], [5.77, 5.552, -4.318], [0.0, 8.883, -1.963], [3.846, 8.883, -1.963], [1.923, 12.214, -1.963], [0.0, 2.221, -1.963], [5.77, 12.214, -1.963], [3.846, 2.221, -1.963], [1.923, 5.552, -1.963], [5.77, 5.552, -1.963], [1.923, 9.993, -1.178], [5.77, 9.993, -1.178], [3.846, 13.324, -1.178], [1.923, 3.331, -1.178], [0.0, 0.0, -1.178], [5.77, 3.331, -1.178], [3.846, 6.662, -1.178], [0.0, 6.662, -1.178], [1.923, 9.993, 1.178], [5.77, 9.993, 1.178], [3.846, 13.324, 1.178], [1.923, 3.331, 1.178], [7.693, 13.324, 1.178], [5.77, 3.331, 1.178], [3.846, 6.662, 1.178], [7.693, 6.662, 1.178], [3.846, 11.104, 1.963], [0.0, 11.104, 1.963], [5.77, 1.11, 1.963], [3.846, 4.442, 1.963], [1.923, 1.11, 1.963], [0.0, 4.442, 1.963], [5.77, 7.773, 1.963], [1.923, 7.773, 1.963], [3.846, 11.104, 4.318], [7.693, 11.104, 4.318], [5.77, 1.11, 4.318], [3.846, 4.442, 4.318], [1.923, 1.11, 4.318], [7.693, 4.442, 4.318], [5.77, 7.773, 4.318], [1.923, 7.773, 4.318], [5.77, 12.214, 5.104], [1.923, 12.214, 5.104], [0.0, 2.221, 5.104], [5.77, 5.552, 5.104], [3.846, 2.221, 5.104], [1.923, 5.552, 5.104], [0.0, 8.883, 5.104], [3.846, 8.883, 5.104], [5.876, 5.541, 7.377], [5.806, 12.22, 7.424], [0.015, 8.817, 7.439], [0.019, 2.207, 7.458], [3.824, 2.297, 7.466], [1.958, 5.535, 7.532], [1.896, 12.192, 7.495], [3.849, 8.898, 7.56], [3.967, 6.626, 8.177], [3.869, 0.045, 8.182], [5.772, 3.368, 8.254], [5.804, 10.018, 8.308], [-0.011, 13.306, 8.294], [0.017, 6.643, 8.348], [1.878, 9.991, 8.341], [1.862, 3.338, 8.43], [0.017, 8.985, 9.964], [3.58, 2.072, 10.006], [2.609, 12.709, 10.194], [4.956, 6.223, 10.27], [6.904, 2.082, 10.402], [4.991, 0.034, 10.391], [6.328, 10.837, 10.508], [5.617, 3.958, 10.606], [7.376, 13.082, 10.659], [7.374, 6.194, 10.697], [1.201, 10.916, 10.762], [1.13, 3.567, 10.771], [1.516, 1.319, 10.85], [1.73, 7.233, 10.938], [3.375, 4.169, 11.343], [6.238, 8.099, 11.604], [3.915, 7.556, 11.851], [5.358, 1.603, 12.205], [3.843, 9.893, 12.366], [5.177, 11.854, 12.253], [1.668, 9.147, 12.184], [3.379, 0.478, 12.271], [7.121, 4.422, 12.425], [1.754, 5.575, 12.672], [2.34, 11.871, 12.929], [4.786, 4.983, 13.033], [1.447, 1.526, 13.204], [6.916, 0.231, 13.797], [5.589, 8.972, 13.727], [0.226, 10.351, 13.886], [1.154, 3.775, 14.138], [7.314, 6.843, 14.309], [3.903, 2.713, 14.116], [6.682, 3.021, 14.254], [3.611, 7.055, 14.397], [4.053, 11.302, 14.434], [2.707, 9.505, 14.801], [6.126, 11.51, 15.257], [2.396, 0.199, 15.361], [2.826, 4.796, 15.331], [-0.106, 8.897, 16.111], [0.042, 0.266, 16.422], [0.076, 4.826, 16.13], [4.989, 9.205, 16.575], [5.189, 0.298, 16.79], [5.237, 4.571, 16.534], [1.369, 6.916, 17.001], [1.013, 11.168, 16.911], [1.094, 2.584, 17.059], [3.963, 6.835, 17.091], [3.603, 11.524, 16.758], [3.669, 2.363, 16.71], [6.505, 6.873, 17.958], [6.302, 11.341, 18.04], [6.339, 2.473, 17.998], [2.349, 9.162, 18.054], [2.317, 0.328, 18.188], [2.338, 4.632, 18.174], [4.969, 9.077, 19.226], [4.978, 0.241, 19.397], [4.959, 4.68, 19.223], [7.534, 9.105, 19.091], [7.552, 0.249, 19.195], [7.532, 4.718, 19.193], [3.705, 6.882, 19.751], [3.688, 11.33, 19.614], [3.622, 2.455, 19.589], [1.12, 6.936, 19.723], [1.089, 11.32, 19.654], [1.023, 2.501, 19.876], [6.205, 6.852, 20.762], [6.167, 11.284, 20.828], [6.093, 2.507, 20.754], [2.646, 9.116, 20.897], [2.578, 0.204, 20.985], [2.676, 4.694, 20.976], [0.074, 8.921, 21.768], [-0.102, 0.258, 21.828], [0.073, 4.591, 21.878], [5.162, 9.146, 22.0], [5.011, 0.239, 22.094], [5.158, 4.712, 22.068], [1.462, 6.758, 22.342], [1.1, 11.314, 22.274], [1.338, 2.338, 22.502], [3.976, 6.972, 22.623], [3.709, 11.228, 22.475], [3.832, 2.508, 22.531]]}}, {"contact_face": "(001)", "contact_strains_percent": [0.2, -4.6], "area_angstrom2": 89.7, "formula": "Rh75Si111Sn32", "electron_barrier_eV": 0.57, "hole_barrier_eV": 0.55, "interface_energy_J_per_m2": -1.2, "rough_electron_barriers_at_the_semiconductors_upper_and_lower_faces_from_the_field_in_its_middle_eV": [0.28, 0.86], "depth_of_the_deepest_atom_whose_bonding_differs_from_the_bulks_angstrom": 4.0, "k_mesh": [4, 2, 1], "largest_force_eV_per_angstrom": 0.074, "relaxation_settled": true, "thickest_mixed_layer_angstrom": 4.1, "contact_atoms": 107, "contact_atoms_over_3.6_angstrom_from_the_semiconductors": 58, "structure_from_the_learned_potential": {"lattice_angstrom": [[0.0, 6.662, 0.0], [-13.463, -3.331, 0.0], [1.149, -0.255, 42.387]], "species": ["Sn", "Sn", "Sn", "Sn", "Rh", "Rh", "Rh", "Rh", "Sn", "Rh", "Rh", "Sn", "Sn", "Sn", "Rh", "Si", "Si", "Si", "Rh", "Si", "Rh", "Rh", "Si", "Rh", "Rh", "Rh", "Rh", "Si", "Rh", "Si", "Si", "Si", "Si", "Si", "Si", "Si", "Si", "Rh", "Rh", "Si", "Si", "Si", "Si", "Si", "Si", "Si", "Si", "Si", "Si", "Si", "Si", "Si", "Si", "Si", "Si", "Si", "Si", "Si", "Si", "Si", "Si", "Si", "Si", "Si", "Si", "Si", "Si", "Si", "Si", "Si", "Si", "Si", "Si", "Si", "Si", "Si", "Si", "Si", "Si", "Si", "Si", "Si", "Si", "Si", "Si", "Si", "Si", "Si", "Si", "Si", "Si", "Si", "Si", "Si", "Si", "Si", "Si", "Si", "Si", "Si", "Si", "Si", "Si", "Si", "Si", "Si", "Si", "Si", "Si", "Si", "Si", "Si", "Si", "Si", "Si", "Si", "Si", "Si", "Si", "Si", "Si", "Si", "Si", "Rh", "Rh", "Rh", "Si", "Si", "Si", "Si", "Si", "Si", "Si", "Rh", "Si", "Si", "Rh", "Rh", "Rh", "Rh", "Rh", "Rh", "Si", "Rh", "Si", "Si", "Rh", "Si", "Rh", "Sn", "Sn", "Sn", "Rh", "Rh", "Sn", "Rh", "Rh", "Rh", "Sn", "Sn", "Sn", "Sn", "Rh", "Rh", "Rh", "Rh", "Rh", "Rh", "Rh", "Rh", "Sn", "Sn", "Sn", "Sn", "Rh", "Rh", "Rh", "Rh", "Rh", "Rh", "Rh", "Rh", "Sn", "Sn", "Sn", "Sn", "Rh", "Rh", "Rh", "Rh", "Rh", "Rh", "Rh", "Rh", "Sn", "Sn", "Sn", "Sn", "Rh", "Rh", "Rh", "Rh", "Rh", "Rh", "Rh", "Rh", "Sn", "Sn", "Sn", "Sn", "Rh", "Rh", "Rh", "Rh", "Rh", "Rh", "Rh", "Rh"], "cartesian_positions_angstrom": [[-3.222, -1.234, -16.212], [-6.585, 2.987, -16.14], [-9.821, 0.465, -16.222], [0.182, 1.266, -16.056], [-11.59, 2.649, -15.96], [-1.54, 3.489, -15.544], [-5.035, 1.036, -15.594], [-8.155, -1.527, -15.614], [-2.785, 1.522, -14.482], [-1.209, -0.548, -14.526], [-10.95, -1.322, -14.674], [0.778, 4.113, -14.447], [-5.913, -1.054, -14.197], [-9.5, 3.106, -14.438], [-7.482, 1.227, -14.145], [-5.302, 2.239, -13.45], [-2.651, 4.329, -13.603], [-8.727, -0.907, -13.479], [-12.09, -3.58, -13.229], [-0.838, 0.774, -12.594], [-10.101, 0.916, -12.987], [-4.664, 4.28, -12.356], [-12.071, -1.33, -12.6], [-7.593, 4.473, -11.715], [-3.348, 1.789, -11.859], [-2.184, -0.974, -11.769], [-5.902, 0.6, -11.775], [-8.028, 1.939, -11.942], [-0.863, 3.137, -12.405], [0.025, 5.04, -11.157], [-11.095, 2.354, -11.254], [-5.714, 2.864, -10.789], [-4.048, -0.164, -10.627], [-2.435, 3.578, -10.645], [-9.593, -0.705, -11.137], [-7.553, -0.063, -10.342], [-9.303, 3.525, -10.424], [0.47, 0.562, -10.665], [-11.76, 0.095, -10.792], [-1.961, 3.356, -8.29], [-13.454, 3.387, -8.378], [-3.866, -0.037, -8.269], [-5.746, 3.237, -8.364], [-9.572, 3.352, -8.123], [-7.684, -0.006, -8.058], [-11.597, 0.024, -8.417], [-3.88, 4.407, -7.472], [-1.922, 1.11, -7.513], [-0.007, 4.489, -7.506], [-9.683, 1.089, -7.46], [-5.736, 1.096, -7.416], [-11.563, -2.173, -7.483], [-7.615, 4.396, -7.436], [-7.693, 4.442, -5.104], [-3.846, 4.442, -5.104], [-5.77, 1.11, -5.104], [0.0, 4.442, -5.104], [-1.923, 1.11, -5.104], [-9.616, 1.11, -5.104], [-11.539, -2.221, -5.104], [-5.77, -1.11, -4.318], [-1.923, 5.552, -4.318], [-3.846, 2.221, -4.318], [-11.539, 2.221, -4.318], [0.0, 2.221, -4.318], [-7.693, 2.221, -4.318], [-9.616, -1.11, -4.318], [-5.77, -1.11, -1.963], [-1.923, 5.552, -1.963], [-3.846, 2.221, -1.963], [-11.539, 2.221, -1.963], [0.0, 2.221, -1.963], [-7.693, 2.221, -1.963], [-9.616, -1.11, -1.963], [-3.846, 0.0, -1.178], [0.0, 6.662, -1.178], [-1.923, 3.331, -1.178], [-9.616, 3.331, -1.178], [-11.539, 0.0, -1.178], [-5.77, 3.331, -1.178], [-7.693, 0.0, -1.178], [-3.846, 0.0, 1.178], [0.0, 6.662, 1.178], [-1.923, 3.331, 1.178], [-9.616, 3.331, 1.178], [-11.539, 0.0, 1.178], [-5.77, 3.331, 1.178], [-7.693, 0.0, 1.178], [-1.923, 1.11, 1.963], [-11.539, -2.221, 1.963], [0.0, 4.442, 1.963], [-7.693, 4.442, 1.963], [-9.616, 1.11, 1.963], [-3.846, 4.442, 1.963], [-5.77, 1.11, 1.963], [-1.923, 1.11, 4.318], [-11.539, -2.221, 4.318], [0.0, 4.442, 4.318], [-7.693, 4.442, 4.318], [-9.616, 1.11, 4.318], [-3.846, 4.442, 4.318], [-5.77, 1.11, 4.318], [0.0, 2.221, 5.104], [-9.616, -1.11, 5.104], [-11.539, 2.221, 5.104], [-5.77, -1.11, 5.104], [-7.693, 2.221, 5.104], [-1.923, 5.552, 5.104], [-3.846, 2.221, 5.104], [-11.58, 2.145, 7.4], [-4.08, 2.187, 7.403], [-7.782, 2.15, 7.445], [-9.635, -1.187, 7.475], [-5.779, -1.103, 7.463], [-0.116, 2.401, 7.482], [-1.942, 5.665, 7.507], [-2.152, 3.39, 8.126], [-13.377, -3.231, 8.162], [-7.733, -0.079, 8.217], [-9.694, 3.224, 8.251], [-5.936, 3.356, 8.266], [-3.887, 0.032, 8.354], [-11.32, 0.084, 8.605], [-0.205, 4.48, 9.159], [-12.727, -1.528, 9.721], [-3.632, 2.505, 9.766], [-9.59, 2.454, 10.511], [-12.583, 2.885, 10.512], [-7.825, -0.35, 10.548], [-1.387, 2.689, 10.542], [-6.379, 3.444, 10.583], [-4.195, 0.236, 10.696], [-10.503, -1.448, 10.878], [-11.306, 0.787, 10.958], [-1.181, 5.146, 11.253], [-4.086, 4.117, 11.423], [-8.488, 4.319, 11.616], [-7.666, 1.649, 11.665], [-5.93, -0.966, 11.805], [-0.621, 0.81, 11.916], [-4.94, 1.992, 12.162], [-11.185, 3.34, 12.369], [-12.392, -1.057, 12.614], [-2.973, 5.879, 12.461], [-2.714, 1.732, 12.656], [-9.665, 1.41, 12.91], [-1.042, 3.49, 12.919], [-6.385, 3.744, 13.118], [-11.595, 0.616, 13.971], [-6.56, 0.587, 13.923], [-9.752, -1.564, 13.93], [-0.026, 5.821, 14.011], [-8.285, 2.924, 14.202], [-1.592, 1.134, 14.535], [-3.335, 4.234, 14.554], [-5.441, 2.763, 15.048], [-12.076, -2.11, 15.029], [-8.87, 0.431, 15.223], [-3.774, 0.55, 15.702], [-0.314, 3.104, 15.723], [-10.517, 2.384, 15.773], [-7.025, 4.738, 15.81], [-6.249, 0.403, 16.58], [-2.795, 2.846, 16.681], [-9.532, -2.034, 16.611], [-12.983, 2.099, 16.588], [-4.518, 4.968, 16.946], [-1.139, 0.801, 17.2], [-7.895, 2.471, 17.034], [-11.276, 0.0, 16.965], [-8.808, 0.223, 18.044], [-5.42, 2.709, 17.989], [-12.116, -2.255, 18.008], [-2.079, 5.193, 18.016], [-7.105, 4.914, 18.42], [-3.768, 0.703, 18.374], [-10.459, 2.42, 18.395], [-0.377, 3.264, 18.375], [-6.677, 0.928, 19.471], [-3.346, 3.402, 19.473], [-10.041, -1.586, 19.497], [-13.41, 2.6, 19.473], [-4.998, -1.077, 19.79], [-1.648, 1.438, 19.798], [-8.348, 3.086, 19.762], [-11.724, 0.593, 19.752], [-9.28, 0.841, 20.775], [-5.904, 3.336, 20.79], [-12.64, -1.656, 20.766], [-2.541, 5.825, 20.765], [-7.58, -1.223, 21.18], [-4.215, 1.253, 21.179], [-10.976, 2.914, 21.159], [-0.859, 3.756, 21.169], [-6.654, 1.02, 22.194], [-3.305, 3.496, 22.194], [-10.066, -1.488, 22.178], [-13.413, 2.678, 22.19], [-4.961, -1.157, 22.483], [-1.629, 1.332, 22.48], [-8.348, 3.015, 22.435], [-11.784, 0.464, 22.474], [-8.79, 0.351, 23.533], [-5.426, 2.84, 23.592], [-12.181, -2.174, 23.621], [-2.071, 5.332, 23.555], [-7.091, 4.841, 23.872], [-3.743, 0.653, 23.944], [-10.504, 2.308, 23.789], [-0.406, 3.137, 23.966], [-6.214, 0.411, 24.969], [-2.868, 2.905, 24.963], [-9.547, -2.095, 24.841], [-12.934, 2.04, 24.96], [-4.537, 5.023, 25.406], [-1.16, 0.82, 25.318], [-7.879, 2.53, 25.242], [-11.25, -0.06, 25.314]]}, "structure_relaxed_in_r2scan": {"lattice_angstrom": [[0.0, 6.662, 0.0], [-13.463, -3.331, 0.0], [1.051, -0.352, 42.4]], "species": ["Sn", "Sn", "Sn", "Sn", "Rh", "Rh", "Rh", "Rh", "Sn", "Rh", "Rh", "Sn", "Sn", "Sn", "Rh", "Si", "Si", "Si", "Rh", "Si", "Rh", "Rh", "Si", "Rh", "Rh", "Rh", "Rh", "Si", "Rh", "Si", "Si", "Si", "Si", "Si", "Si", "Si", "Si", "Rh", "Rh", "Si", "Si", "Si", "Si", "Si", "Si", "Si", "Si", "Si", "Si", "Si", "Si", "Si", "Si", "Si", "Si", "Si", "Si", "Si", "Si", "Si", "Si", "Si", "Si", "Si", "Si", "Si", "Si", "Si", "Si", "Si", "Si", "Si", "Si", "Si", "Si", "Si", "Si", "Si", "Si", "Si", "Si", "Si", "Si", "Si", "Si", "Si", "Si", "Si", "Si", "Si", "Si", "Si", "Si", "Si", "Si", "Si", "Si", "Si", "Si", "Si", "Si", "Si", "Si", "Si", "Si", "Si", "Si", "Si", "Si", "Si", "Si", "Si", "Si", "Si", "Si", "Si", "Si", "Si", "Si", "Si", "Si", "Si", "Si", "Rh", "Rh", "Rh", "Si", "Si", "Si", "Si", "Si", "Si", "Si", "Rh", "Si", "Si", "Rh", "Rh", "Rh", "Rh", "Rh", "Rh", "Si", "Rh", "Si", "Si", "Rh", "Si", "Rh", "Sn", "Sn", "Sn", "Rh", "Rh", "Sn", "Rh", "Rh", "Rh", "Sn", "Sn", "Sn", "Sn", "Rh", "Rh", "Rh", "Rh", "Rh", "Rh", "Rh", "Rh", "Sn", "Sn", "Sn", "Sn", "Rh", "Rh", "Rh", "Rh", "Rh", "Rh", "Rh", "Rh", "Sn", "Sn", "Sn", "Sn", "Rh", "Rh", "Rh", "Rh", "Rh", "Rh", "Rh", "Rh", "Sn", "Sn", "Sn", "Sn", "Rh", "Rh", "Rh", "Rh", "Rh", "Rh", "Rh", "Rh", "Sn", "Sn", "Sn", "Sn", "Rh", "Rh", "Rh", "Rh", "Rh", "Rh", "Rh", "Rh"], "cartesian_positions_angstrom": [[-3.122, -1.123, -16.199], [-6.482, 3.07, -16.122], [-9.724, 0.553, -16.164], [0.253, 1.348, -16.067], [-11.482, 2.741, -15.904], [-1.482, 3.586, -15.584], [-5.006, 1.11, -15.507], [-8.045, -1.481, -15.593], [-2.683, 1.599, -14.533], [-1.132, -0.506, -14.463], [-10.859, -1.314, -14.741], [0.826, 4.175, -14.438], [-5.766, -1.045, -14.151], [-9.362, 3.164, -14.301], [-7.477, 1.17, -14.122], [-5.181, 2.244, -13.377], [-2.525, 4.378, -13.558], [-8.708, -0.86, -13.478], [-12.026, -3.438, -13.275], [-0.815, 0.867, -12.555], [-10.179, 0.888, -12.994], [-4.533, 4.268, -12.244], [-12.027, -1.237, -12.653], [-7.751, 4.389, -11.728], [-3.195, 1.698, -11.903], [-2.059, -0.946, -11.697], [-5.798, 0.69, -11.721], [-8.04, 1.822, -11.906], [-0.771, 3.21, -12.352], [-0.078, 4.872, -10.671], [-11.206, 2.318, -11.31], [-5.846, 2.941, -10.763], [-3.983, -0.194, -10.599], [-2.514, 3.561, -10.666], [-9.549, -0.567, -11.111], [-7.434, -0.181, -10.356], [-9.434, 3.504, -10.435], [0.448, 0.427, -10.636], [-11.756, 0.042, -10.739], [-1.995, 3.322, -8.321], [-13.482, 3.334, -8.329], [-3.883, -0.066, -8.25], [-5.784, 3.235, -8.346], [-9.586, 3.366, -8.124], [-7.688, -0.015, -8.081], [-11.599, 0.019, -8.36], [-3.898, 4.384, -7.469], [-1.95, 1.084, -7.514], [-0.037, 4.439, -7.484], [-9.679, 1.089, -7.464], [-5.751, 1.085, -7.419], [-11.571, -2.195, -7.489], [-7.632, 4.397, -7.426], [-7.693, 4.442, -5.104], [-3.846, 4.442, -5.104], [-5.77, 1.11, -5.104], [0.0, 4.442, -5.104], [-1.923, 1.11, -5.104], [-9.616, 1.11, -5.104], [-11.539, -2.221, -5.104], [-5.77, -1.11, -4.318], [-1.923, 5.552, -4.318], [-3.846, 2.221, -4.318], [-11.539, 2.221, -4.318], [0.0, 2.221, -4.318], [-7.693, 2.221, -4.318], [-9.616, -1.11, -4.318], [-5.77, -1.11, -1.963], [-1.923, 5.552, -1.963], [-3.846, 2.221, -1.963], [-11.539, 2.221, -1.963], [0.0, 2.221, -1.963], [-7.693, 2.221, -1.963], [-9.616, -1.11, -1.963], [-3.846, 0.0, -1.178], [0.0, 6.662, -1.178], [-1.923, 3.331, -1.178], [-9.616, 3.331, -1.178], [-11.539, 0.0, -1.178], [-5.77, 3.331, -1.178], [-7.693, 0.0, -1.178], [-3.846, 0.0, 1.178], [0.0, 6.662, 1.178], [-1.923, 3.331, 1.178], [-9.616, 3.331, 1.178], [-11.539, 0.0, 1.178], [-5.77, 3.331, 1.178], [-7.693, 0.0, 1.178], [-1.923, 1.11, 1.963], [-11.539, -2.221, 1.963], [0.0, 4.442, 1.963], [-7.693, 4.442, 1.963], [-9.616, 1.11, 1.963], [-3.846, 4.442, 1.963], [-5.77, 1.11, 1.963], [-1.923, 1.11, 4.318], [-11.539, -2.221, 4.318], [0.0, 4.442, 4.318], [-7.693, 4.442, 4.318], [-9.616, 1.11, 4.318], [-3.846, 4.442, 4.318], [-5.77, 1.11, 4.318], [0.0, 2.221, 5.104], [-9.616, -1.11, 5.104], [-11.539, 2.221, 5.104], [-5.77, -1.11, 5.104], [-7.693, 2.221, 5.104], [-1.923, 5.552, 5.104], [-3.846, 2.221, 5.104], [-11.547, 2.157, 7.387], [-4.104, 2.153, 7.404], [-7.769, 2.165, 7.441], [-9.631, -1.15, 7.488], [-5.776, -1.107, 7.464], [-0.2, 2.335, 7.435], [-1.963, 5.629, 7.513], [-2.163, 3.387, 8.109], [-13.346, -3.222, 8.072], [-7.714, -0.062, 8.22], [-9.672, 3.253, 8.244], [-5.929, 3.364, 8.289], [-3.885, 0.018, 8.363], [-11.281, 0.123, 8.657], [-0.213, 4.551, 9.063], [-12.79, -1.429, 9.612], [-3.7, 2.506, 9.718], [-9.608, 2.528, 10.498], [-12.561, 3.014, 10.4], [-7.809, -0.271, 10.558], [-1.426, 2.688, 10.511], [-6.446, 3.478, 10.587], [-4.271, 0.231, 10.703], [-10.58, -1.263, 11.018], [-11.354, 0.941, 10.953], [-1.114, 5.177, 11.174], [-4.132, 4.148, 11.408], [-8.556, 4.402, 11.633], [-7.697, 1.733, 11.699], [-5.959, -0.972, 11.826], [-0.64, 0.844, 11.822], [-4.916, 2.034, 12.167], [-11.251, 3.477, 12.28], [-12.631, -1.318, 13.151], [-2.912, 5.874, 12.401], [-2.734, 1.701, 12.679], [-9.749, 1.484, 12.841], [-1.075, 3.507, 12.827], [-6.447, 3.716, 13.122], [-11.556, 0.525, 14.012], [-6.601, 0.59, 13.94], [-9.773, -1.612, 13.998], [0.009, 5.752, 14.034], [-8.31, 2.845, 14.271], [-1.473, 1.153, 14.496], [-3.381, 4.234, 14.491], [-5.442, 2.752, 15.059], [-12.085, -2.209, 15.263], [-8.847, 0.331, 15.369], [-3.695, 0.546, 15.69], [-0.292, 3.092, 15.821], [-10.486, 2.28, 15.84], [-7.045, 4.706, 15.846], [-6.205, 0.373, 16.586], [-2.788, 2.844, 16.622], [-9.563, -2.109, 16.684], [-12.957, 2.065, 16.656], [-4.497, 4.972, 16.935], [-1.155, 0.791, 17.214], [-7.872, 2.439, 17.093], [-11.253, -0.036, 17.099], [-8.763, 0.189, 18.102], [-5.382, 2.702, 17.961], [-12.146, -2.297, 18.112], [-2.067, 5.173, 18.024], [-7.066, 4.886, 18.451], [-3.785, 0.673, 18.366], [-10.436, 2.407, 18.459], [-0.379, 3.245, 18.464], [-6.641, 0.94, 19.484], [-3.339, 3.388, 19.478], [-10.031, -1.597, 19.524], [-13.426, 2.567, 19.544], [-4.985, -1.088, 19.829], [-1.67, 1.402, 19.822], [-8.322, 3.082, 19.82], [-11.711, 0.581, 19.808], [-9.25, 0.831, 20.814], [-5.87, 3.321, 20.815], [-12.65, -1.673, 20.806], [-2.541, 5.786, 20.799], [-7.552, -1.244, 21.216], [-4.209, 1.221, 21.207], [-10.958, 2.906, 21.217], [-0.862, 3.728, 21.241], [-6.662, 1.008, 22.215], [-3.321, 3.472, 22.211], [-10.04, -1.488, 22.201], [-13.406, 2.66, 22.235], [-4.964, -1.164, 22.543], [-1.633, 1.306, 22.499], [-8.338, 3.008, 22.501], [-11.758, 0.472, 22.5], [-8.795, 0.342, 23.6], [-5.446, 2.833, 23.627], [-12.161, -2.165, 23.633], [-2.088, 5.318, 23.586], [-7.093, 4.838, 23.929], [-3.747, 0.65, 23.994], [-10.496, 2.308, 23.854], [-0.401, 3.13, 23.979], [-6.208, 0.404, 25.022], [-2.878, 2.904, 24.975], [-9.54, -2.094, 24.896], [-12.942, 2.049, 24.972], [-4.521, 5.004, 25.429], [-1.171, 0.825, 25.313], [-7.884, 2.518, 25.34], [-11.271, -0.053, 25.337]]}}, {"contact_face": "(001)", "contact_strains_percent": [1.5, -3.0], "area_angstrom2": 115.3, "formula": "Rh93Si144Sn40", "electron_barrier_eV": 0.71, "hole_barrier_eV": 0.41, "interface_energy_J_per_m2": -0.82, "rough_electron_barriers_at_the_semiconductors_upper_and_lower_faces_from_the_field_in_its_middle_eV": [0.61, 0.8], "depth_of_the_deepest_atom_whose_bonding_differs_from_the_bulks_angstrom": 3.9, "k_mesh": [4, 2, 1], "largest_force_eV_per_angstrom": 0.091, "relaxation_settled": true, "thickest_mixed_layer_angstrom": 3.6, "contact_atoms": 133, "contact_atoms_over_3.6_angstrom_from_the_semiconductors": 76, "structure_from_the_learned_potential": {"lattice_angstrom": [[-1.923, 9.993, 0.0], [-11.539, 0.0, 0.0], [0.867, -0.536, 42.388]], "species": ["Sn", "Sn", "Sn", "Sn", "Sn", "Rh", "Rh", "Rh", "Rh", "Rh", "Rh", "Rh", "Sn", "Rh", "Sn", "Sn", "Sn", "Rh", "Sn", "Si", "Si", "Rh", "Si", "Si", "Rh", "Si", "Rh", "Si", "Rh", "Si", "Rh", "Rh", "Si", "Rh", "Rh", "Si", "Rh", "Si", "Si", "Rh", "Rh", "Rh", "Si", "Si", "Si", "Si", "Si", "Si", "Si", "Si", "Si", "Si", "Si", "Si", "Si", "Si", "Si", "Si", "Si", "Si", "Si", "Si", "Si", "Si", "Si", "Si", "Si", "Si", "Si", "Si", "Si", "Si", "Si", "Si", "Si", "Si", "Si", "Si", "Si", "Si", "Si", "Si", "Si", "Si", "Si", "Si", "Si", "Si", "Si", "Si", "Si", "Si", "Si", "Si", "Si", "Si", "Si", "Si", "Si", "Si", "Si", "Si", "Si", "Si", "Si", "Si", "Si", "Si", "Si", "Si", "Si", "Si", "Si", "Si", "Si", "Si", "Si", "Si", "Si", "Si", "Si", "Si", "Si", "Si", "Si", "Si", "Si", "Si", "Si", "Si", "Si", "Si", "Si", "Si", "Si", "Si", "Si", "Si", "Si", "Si", "Si", "Si", "Si", "Si", "Si", "Si", "Si", "Si", "Si", "Si", "Si", "Si", "Si", "Si", "Si", "Si", "Si", "Rh", "Si", "Si", "Si", "Si", "Si", "Rh", "Si", "Si", "Si", "Si", "Si", "Rh", "Rh", "Si", "Rh", "Si", "Rh", "Si", "Rh", "Rh", "Si", "Rh", "Rh", "Si", "Rh", "Si", "Rh", "Rh", "Si", "Rh", "Si", "Sn", "Sn", "Sn", "Sn", "Sn", "Rh", "Rh", "Rh", "Rh", "Rh", "Rh", "Rh", "Rh", "Sn", "Sn", "Sn", "Sn", "Sn", "Rh", "Rh", "Rh", "Rh", "Rh", "Rh", "Rh", "Rh", "Rh", "Rh", "Sn", "Sn", "Sn", "Sn", "Sn", "Rh", "Rh", "Rh", "Rh", "Rh", "Rh", "Rh", "Rh", "Rh", "Rh", "Sn", "Sn", "Sn", "Sn", "Sn", "Rh", "Rh", "Rh", "Rh", "Rh", "Rh", "Rh", "Rh", "Rh", "Rh", "Sn", "Sn", "Sn", "Sn", "Sn", "Rh", "Rh", "Rh", "Rh", "Rh", "Rh", "Rh", "Rh", "Rh", "Rh", "Sn", "Sn", "Sn", "Sn", "Sn", "Rh", "Rh", "Rh", "Rh", "Rh", "Rh", "Rh", "Rh", "Rh", "Rh"], "cartesian_positions_angstrom": [[-12.082, 6.094, -16.005], [-5.516, 8.04, -15.929], [-8.641, 0.195, -15.922], [-7.153, 4.122, -15.853], [-2.238, 1.993, -15.756], [-4.54, 3.171, -15.467], [-11.084, 1.053, -15.447], [-2.958, 7.036, -15.418], [-9.553, 5.145, -15.335], [-7.602, 9.315, -15.148], [-12.07, 8.409, -14.357], [-2.09, 4.33, -14.317], [-9.387, 7.652, -14.344], [-6.942, 6.306, -14.205], [-3.185, 9.414, -14.176], [-11.232, 3.383, -14.08], [-6.132, 1.662, -14.07], [-8.747, 2.559, -14.035], [-4.502, 5.363, -13.995], [-1.663, 6.54, -13.477], [-10.145, 0.558, -13.403], [-3.541, 1.046, -13.295], [-8.621, 4.852, -13.208], [-6.571, 8.78, -13.135], [-10.866, 6.058, -12.807], [-2.695, 3.129, -12.39], [-8.689, 9.472, -12.267], [-8.22, 1.542, -11.985], [-5.262, 7.255, -11.924], [-6.618, 5.357, -11.884], [-2.401, 8.102, -11.82], [-10.598, 2.094, -11.661], [-4.219, 9.663, -11.608], [-1.708, 5.293, -11.515], [-11.418, 9.431, -11.482], [-9.807, 7.657, -11.47], [-4.451, 4.5, -11.395], [-4.691, 2.099, -11.354], [-10.962, 4.431, -11.172], [-8.756, 5.608, -10.851], [-6.37, 9.811, -10.771], [-6.749, 3.138, -10.732], [-7.302, 7.563, -10.693], [-1.19, 2.874, -10.612], [-0.07, 0.24, -10.579], [-12.065, 7.161, -10.581], [-3.513, 6.499, -10.49], [-6.655, 0.721, -10.252], [-9.054, 3.267, -10.208], [-5.837, 3.321, -8.444], [-5.831, 9.966, -8.428], [-7.769, 6.654, -8.399], [-1.853, 3.233, -8.324], [-11.571, 6.718, -8.283], [-0.044, 0.021, -8.229], [-7.638, 0.073, -8.212], [-3.838, 6.637, -8.189], [-9.592, 3.316, -7.994], [-3.848, 4.369, -7.557], [-5.811, 7.77, -7.504], [-9.619, 7.81, -7.508], [-11.566, 4.467, -7.475], [-1.995, 1.054, -7.462], [-7.642, 4.468, -7.435], [-1.942, 7.792, -7.439], [-5.709, 1.156, -7.413], [-9.624, 1.072, -7.429], [-7.693, 4.442, -5.104], [-9.616, 7.773, -5.104], [-9.616, 1.11, -5.104], [-3.846, 4.442, -5.104], [-5.77, 7.773, -5.104], [-5.77, 1.11, -5.104], [-11.539, 4.442, -5.104], [-1.923, 7.773, -5.104], [-1.923, 1.11, -5.104], [-5.77, 5.552, -4.318], [-7.693, 8.883, -4.318], [-7.693, 2.221, -4.318], [-1.923, 5.552, -4.318], [-3.846, 8.883, -4.318], [-3.846, 2.221, -4.318], [-9.616, 5.552, -4.318], [-11.539, 8.883, -4.318], [-11.539, 2.221, -4.318], [-5.77, 5.552, -1.963], [-7.693, 8.883, -1.963], [-7.693, 2.221, -1.963], [-1.923, 5.552, -1.963], [-3.846, 8.883, -1.963], [-3.846, 2.221, -1.963], [-9.616, 5.552, -1.963], [-11.539, 8.883, -1.963], [-11.539, 2.221, -1.963], [-3.846, 6.662, -1.178], [-5.77, 9.993, -1.178], [-5.77, 3.331, -1.178], [-11.539, 6.662, -1.178], [-1.923, 9.993, -1.178], [-1.923, 3.331, -1.178], [-7.693, 6.662, -1.178], [-9.616, 9.993, -1.178], [-9.616, 3.331, -1.178], [-3.846, 6.662, 1.178], [-5.77, 9.993, 1.178], [-5.77, 3.331, 1.178], [-11.539, 6.662, 1.178], [-1.923, 9.993, 1.178], [-1.923, 3.331, 1.178], [-7.693, 6.662, 1.178], [-9.616, 9.993, 1.178], [-9.616, 3.331, 1.178], [-1.923, 7.773, 1.963], [-1.923, 1.11, 1.963], [-3.846, 4.442, 1.963], [-9.616, 7.773, 1.963], [-9.616, 1.11, 1.963], [-11.539, 4.442, 1.963], [-5.77, 7.773, 1.963], [-5.77, 1.11, 1.963], [-7.693, 4.442, 1.963], [-1.923, 7.773, 4.318], [-1.923, 1.11, 4.318], [-3.846, 4.442, 4.318], [-9.616, 7.773, 4.318], [-9.616, 1.11, 4.318], [-11.539, 4.442, 4.318], [-5.77, 7.773, 4.318], [-5.77, 1.11, 4.318], [-7.693, 4.442, 4.318], [-11.539, 8.883, 5.104], [-11.539, 2.221, 5.104], [-1.923, 5.552, 5.104], [-7.693, 8.883, 5.104], [-7.693, 2.221, 5.104], [-9.616, 5.552, 5.104], [-3.846, 8.883, 5.104], [-3.846, 2.221, 5.104], [-5.77, 5.552, 5.104], [-3.876, 2.302, 7.435], [-1.97, 5.529, 7.44], [-11.49, 8.744, 7.427], [-5.848, 5.636, 7.469], [-7.696, 2.238, 7.48], [-11.496, 2.183, 7.466], [-9.616, 5.562, 7.497], [-3.867, 8.855, 7.494], [-7.7, 8.905, 7.517], [-1.851, 9.891, 8.092], [-3.835, 0.11, 8.183], [-1.901, 3.303, 8.193], [-7.738, 0.009, 8.246], [-9.61, 3.336, 8.264], [-5.789, 3.422, 8.242], [-11.61, 6.523, 8.329], [-3.873, 6.621, 8.329], [-7.743, 6.731, 8.427], [-3.612, 8.277, 10.3], [-12.78, 9.316, 10.253], [-3.242, 0.223, 10.442], [-1.795, 3.361, 10.524], [-10.185, 9.904, 10.538], [-5.714, 4.018, 10.524], [-7.875, 7.499, 10.675], [-9.707, 3.291, 10.62], [-4.089, 5.838, 10.72], [-11.871, 6.093, 10.702], [-7.557, 5.288, 11.146], [-5.752, 7.945, 11.313], [-9.82, 5.568, 11.637], [-10.148, 1.087, 11.654], [-1.017, 0.161, 11.69], [-11.245, 8.186, 11.786], [-7.975, 2.199, 11.9], [-2.239, 5.134, 11.979], [-2.023, 7.531, 12.02], [-2.642, 1.886, 12.069], [-11.58, 3.474, 12.082], [-4.737, 0.304, 12.256], [-5.652, 2.453, 12.254], [-7.07, -0.01, 12.499], [-9.043, 7.579, 12.735], [-4.179, 7.046, 12.832], [-4.051, 3.89, 12.888], [-6.823, 8.242, 13.378], [-7.919, 4.146, 13.367], [-11.688, 1.623, 13.466], [-1.973, 9.234, 13.697], [-10.128, 4.858, 13.775], [-6.146, 5.835, 14.357], [-1.219, 4.021, 14.452], [-4.439, 9.536, 14.494], [-11.254, 7.85, 14.487], [-7.334, 1.728, 14.614], [-4.799, 0.885, 14.574], [-3.65, 4.965, 14.818], [-8.726, 6.694, 14.841], [-1.074, 1.555, 15.565], [-11.118, 5.554, 15.79], [-9.651, 9.433, 15.773], [-6.108, 3.642, 15.824], [-4.732, 7.433, 15.927], [-7.205, 8.608, 16.117], [-2.216, 6.729, 16.138], [-3.694, 2.631, 16.143], [-10.28, 0.541, 16.099], [-8.743, 4.386, 16.21], [-8.311, 1.989, 17.103], [-1.755, 4.16, 17.076], [-6.834, 6.064, 17.136], [-11.756, 8.076, 17.152], [-3.276, 0.14, 17.065], [-10.804, 3.082, 17.448], [-4.292, 5.106, 17.548], [-9.282, 7.077, 17.548], [-2.712, 9.108, 17.421], [-5.775, 1.098, 17.41], [-6.213, 3.522, 18.505], [-11.215, 5.528, 18.533], [-4.664, 7.582, 18.548], [-9.649, 9.558, 18.484], [-1.202, 1.561, 18.426], [-8.622, 4.522, 18.833], [-2.089, 6.535, 18.782], [-7.092, 8.526, 18.762], [-10.16, 0.543, 18.767], [-3.605, 2.543, 18.786], [-7.625, 1.793, 19.911], [-1.103, 3.773, 19.875], [-6.08, 5.787, 19.879], [-11.072, 7.808, 19.891], [-4.543, 9.843, 19.867], [-10.055, 2.771, 20.148], [-3.5, 4.789, 20.168], [-8.484, 6.789, 20.167], [-1.957, 8.795, 20.11], [-5.045, 0.793, 20.111], [-5.444, 3.239, 21.154], [-10.43, 5.231, 21.13], [-3.884, 7.257, 21.136], [-8.892, 9.244, 21.135], [-0.445, 1.235, 21.15], [-7.933, 4.255, 21.565], [-1.393, 6.226, 21.53], [-6.391, 8.254, 21.545], [-9.467, 0.254, 21.537], [-2.959, 2.231, 21.55], [-7.546, 1.818, 22.578], [-1.024, 3.745, 22.541], [-5.999, 5.796, 22.556], [-10.988, 7.782, 22.54], [-4.45, 9.799, 22.55], [-10.119, 2.827, 22.831], [-3.595, 4.769, 22.834], [-8.555, 6.816, 22.835], [-2.027, 8.785, 22.786], [-5.14, 0.784, 22.784], [-6.117, 3.555, 23.916], [-11.126, 5.493, 23.812], [-4.568, 7.541, 23.857], [-9.566, 9.545, 23.864], [-1.114, 1.525, 23.963], [-8.705, 4.566, 24.237], [-2.164, 6.522, 24.175], [-7.155, 8.569, 24.279], [-10.229, 0.565, 24.166], [-3.72, 2.514, 24.209], [-8.318, 2.124, 25.268], [-1.784, 4.075, 25.218], [-6.771, 6.12, 25.258], [-11.784, 8.09, 25.161], [-3.274, 0.074, 25.227], [-10.869, 3.023, 25.678], [-4.256, 5.067, 25.626], [-9.28, 7.171, 25.574], [-2.703, 9.056, 25.571], [-5.773, 1.091, 25.643]]}, "structure_relaxed_in_r2scan": {"lattice_angstrom": [[-1.923, 9.993, 0.0], [-11.539, 0.0, 0.0], [0.796, -0.527, 42.468]], "species": ["Sn", "Sn", "Sn", "Sn", "Sn", "Rh", "Rh", "Rh", "Rh", "Rh", "Rh", "Rh", "Sn", "Rh", "Sn", "Sn", "Sn", "Rh", "Sn", "Si", "Si", "Rh", "Si", "Si", "Rh", "Si", "Rh", "Si", "Rh", "Si", "Rh", "Rh", "Si", "Rh", "Rh", "Si", "Rh", "Si", "Si", "Rh", "Rh", "Rh", "Si", "Si", "Si", "Si", "Si", "Si", "Si", "Si", "Si", "Si", "Si", "Si", "Si", "Si", "Si", "Si", "Si", "Si", "Si", "Si", "Si", "Si", "Si", "Si", "Si", "Si", "Si", "Si", "Si", "Si", "Si", "Si", "Si", "Si", "Si", "Si", "Si", "Si", "Si", "Si", "Si", "Si", "Si", "Si", "Si", "Si", "Si", "Si", "Si", "Si", "Si", "Si", "Si", "Si", "Si", "Si", "Si", "Si", "Si", "Si", "Si", "Si", "Si", "Si", "Si", "Si", "Si", "Si", "Si", "Si", "Si", "Si", "Si", "Si", "Si", "Si", "Si", "Si", "Si", "Si", "Si", "Si", "Si", "Si", "Si", "Si", "Si", "Si", "Si", "Si", "Si", "Si", "Si", "Si", "Si", "Si", "Si", "Si", "Si", "Si", "Si", "Si", "Si", "Si", "Si", "Si", "Si", "Si", "Si", "Si", "Si", "Si", "Si", "Si", "Si", "Rh", "Si", "Si", "Si", "Si", "Si", "Rh", "Si", "Si", "Si", "Si", "Si", "Rh", "Rh", "Si", "Rh", "Si", "Rh", "Si", "Rh", "Rh", "Si", "Rh", "Rh", "Si", "Rh", "Si", "Rh", "Rh", "Si", "Rh", "Si", "Sn", "Sn", "Sn", "Sn", "Sn", "Rh", "Rh", "Rh", "Rh", "Rh", "Rh", "Rh", "Rh", "Sn", "Sn", "Sn", "Sn", "Sn", "Rh", "Rh", "Rh", "Rh", "Rh", "Rh", "Rh", "Rh", "Rh", "Rh", "Sn", "Sn", "Sn", "Sn", "Sn", "Rh", "Rh", "Rh", "Rh", "Rh", "Rh", "Rh", "Rh", "Rh", "Rh", "Sn", "Sn", "Sn", "Sn", "Sn", "Rh", "Rh", "Rh", "Rh", "Rh", "Rh", "Rh", "Rh", "Rh", "Rh", "Sn", "Sn", "Sn", "Sn", "Sn", "Rh", "Rh", "Rh", "Rh", "Rh", "Rh", "Rh", "Rh", "Rh", "Rh", "Sn", "Sn", "Sn", "Sn", "Sn", "Rh", "Rh", "Rh", "Rh", "Rh", "Rh", "Rh", "Rh", "Rh", "Rh"], "cartesian_positions_angstrom": [[-12.055, 6.124, -16.021], [-5.484, 8.059, -15.953], [-8.648, 0.21, -15.963], [-7.13, 4.124, -15.861], [-2.189, 2.019, -15.767], [-4.51, 3.135, -15.496], [-11.056, 1.116, -15.374], [-2.954, 7.061, -15.44], [-9.489, 5.203, -15.312], [-7.58, 9.304, -15.164], [-12.108, 8.426, -14.439], [-2.109, 4.385, -14.36], [-9.43, 7.714, -14.32], [-6.983, 6.38, -14.162], [-3.182, 9.455, -14.161], [-11.228, 3.479, -14.037], [-6.148, 1.668, -14.079], [-8.736, 2.596, -14.046], [-4.54, 5.386, -14.06], [-1.697, 6.594, -13.476], [-10.028, 0.525, -13.401], [-3.605, 1.05, -13.291], [-8.631, 4.876, -13.164], [-6.603, 8.764, -13.13], [-10.904, 6.128, -12.762], [-2.715, 3.142, -12.446], [-8.691, 9.536, -12.268], [-8.218, 1.584, -11.976], [-5.248, 7.287, -11.899], [-6.602, 5.405, -11.891], [-2.43, 8.099, -11.782], [-10.647, 2.066, -11.67], [-4.215, 9.691, -11.608], [-1.757, 5.31, -11.555], [-11.424, 9.459, -11.427], [-9.773, 7.709, -11.455], [-4.451, 4.498, -11.465], [-4.708, 2.104, -11.316], [-11.033, 4.436, -11.167], [-8.778, 5.585, -10.883], [-6.38, 9.792, -10.783], [-6.772, 3.164, -10.744], [-7.298, 7.543, -10.639], [-1.241, 2.878, -10.614], [-0.076, 0.209, -10.528], [-12.057, 7.156, -10.602], [-3.538, 6.482, -10.458], [-6.667, 0.731, -10.239], [-9.114, 3.275, -10.236], [-5.87, 3.299, -8.428], [-5.842, 9.958, -8.428], [-7.738, 6.673, -8.336], [-1.88, 3.219, -8.322], [-11.557, 6.702, -8.312], [-0.058, 0.019, -8.198], [-7.641, 0.068, -8.198], [-3.838, 6.631, -8.166], [-9.615, 3.315, -8.008], [-3.875, 4.351, -7.574], [-5.793, 7.78, -7.485], [-9.622, 7.802, -7.498], [-11.586, 4.462, -7.481], [-2.016, 1.049, -7.454], [-7.663, 4.468, -7.446], [-1.927, 7.779, -7.442], [-5.714, 1.143, -7.407], [-9.627, 1.073, -7.428], [-7.693, 4.442, -5.104], [-9.616, 7.773, -5.104], [-9.616, 1.11, -5.104], [-3.846, 4.442, -5.104], [-5.77, 7.773, -5.104], [-5.77, 1.11, -5.104], [-11.539, 4.442, -5.104], [-1.923, 7.773, -5.104], [-1.923, 1.11, -5.104], [-5.77, 5.552, -4.318], [-7.693, 8.883, -4.318], [-7.693, 2.221, -4.318], [-1.923, 5.552, -4.318], [-3.846, 8.883, -4.318], [-3.846, 2.221, -4.318], [-9.616, 5.552, -4.318], [-11.539, 8.883, -4.318], [-11.539, 2.221, -4.318], [-5.77, 5.552, -1.963], [-7.693, 8.883, -1.963], [-7.693, 2.221, -1.963], [-1.923, 5.552, -1.963], [-3.846, 8.883, -1.963], [-3.846, 2.221, -1.963], [-9.616, 5.552, -1.963], [-11.539, 8.883, -1.963], [-11.539, 2.221, -1.963], [-3.846, 6.662, -1.178], [-5.77, 9.993, -1.178], [-5.77, 3.331, -1.178], [-11.539, 6.662, -1.178], [-1.923, 9.993, -1.178], [-1.923, 3.331, -1.178], [-7.693, 6.662, -1.178], [-9.616, 9.993, -1.178], [-9.616, 3.331, -1.178], [-3.846, 6.662, 1.178], [-5.77, 9.993, 1.178], [-5.77, 3.331, 1.178], [-11.539, 6.662, 1.178], [-1.923, 9.993, 1.178], [-1.923, 3.331, 1.178], [-7.693, 6.662, 1.178], [-9.616, 9.993, 1.178], [-9.616, 3.331, 1.178], [-1.923, 7.773, 1.963], [-1.923, 1.11, 1.963], [-3.846, 4.442, 1.963], [-9.616, 7.773, 1.963], [-9.616, 1.11, 1.963], [-11.539, 4.442, 1.963], [-5.77, 7.773, 1.963], [-5.77, 1.11, 1.963], [-7.693, 4.442, 1.963], [-1.923, 7.773, 4.318], [-1.923, 1.11, 4.318], [-3.846, 4.442, 4.318], [-9.616, 7.773, 4.318], [-9.616, 1.11, 4.318], [-11.539, 4.442, 4.318], [-5.77, 7.773, 4.318], [-5.77, 1.11, 4.318], [-7.693, 4.442, 4.318], [-11.539, 8.883, 5.104], [-11.539, 2.221, 5.104], [-1.923, 5.552, 5.104], [-7.693, 8.883, 5.104], [-7.693, 2.221, 5.104], [-9.616, 5.552, 5.104], [-3.846, 8.883, 5.104], [-3.846, 2.221, 5.104], [-5.77, 5.552, 5.104], [-3.876, 2.298, 7.415], [-1.93, 5.57, 7.434], [-11.467, 8.767, 7.452], [-5.839, 5.633, 7.418], [-7.719, 2.219, 7.495], [-11.506, 2.185, 7.448], [-9.566, 5.587, 7.531], [-3.868, 8.874, 7.468], [-7.713, 8.87, 7.569], [-1.862, 9.896, 8.102], [-3.846, 0.109, 8.179], [-1.906, 3.333, 8.124], [-7.732, 0.009, 8.348], [-9.632, 3.347, 8.244], [-5.793, 3.411, 8.168], [-11.568, 6.547, 8.35], [-3.873, 6.631, 8.261], [-7.648, 6.691, 8.523], [-3.615, 8.464, 10.219], [-12.852, 9.345, 10.294], [-3.287, 0.365, 10.432], [-1.811, 3.498, 10.426], [-10.216, 9.933, 10.67], [-5.639, 4.092, 10.391], [-7.096, 6.416, 10.804], [-9.85, 3.293, 10.566], [-4.228, 5.972, 10.558], [-11.806, 6.166, 10.731], [-7.796, 4.228, 11.377], [-5.74, 8.18, 11.3], [-9.758, 5.627, 11.7], [-10.284, 1.175, 11.59], [-1.106, 0.385, 11.705], [-11.35, 8.246, 11.834], [-8.224, 2.05, 12.266], [-2.253, 5.254, 11.893], [-2.183, 7.645, 12.046], [-2.82, 2.118, 11.961], [-11.691, 3.544, 12.093], [-4.723, 0.478, 12.329], [-5.761, 2.669, 12.234], [-6.982, 0.035, 12.594], [-8.703, 7.687, 12.125], [-4.326, 6.832, 12.727], [-4.219, 4.243, 12.813], [-6.722, 8.264, 13.408], [-7.954, 4.013, 13.741], [-11.507, 1.763, 13.587], [-2.044, 9.398, 13.694], [-10.188, 4.789, 13.778], [-6.23, 5.878, 14.523], [-1.285, 4.092, 14.447], [-4.468, 9.633, 14.524], [-11.289, 7.985, 14.499], [-7.373, 1.705, 14.816], [-4.93, 0.789, 14.699], [-3.712, 4.962, 14.917], [-8.944, 6.805, 14.406], [-1.019, 1.605, 15.626], [-11.152, 5.623, 15.784], [-9.682, 9.455, 15.943], [-6.127, 3.652, 15.997], [-4.722, 7.517, 15.973], [-7.288, 8.49, 16.128], [-2.238, 6.742, 16.185], [-3.713, 2.606, 16.125], [-10.269, 0.577, 16.208], [-8.788, 4.563, 16.283], [-8.335, 2.099, 17.24], [-1.788, 4.154, 17.07], [-6.813, 6.082, 17.243], [-11.805, 8.111, 17.192], [-3.342, 0.148, 17.084], [-10.81, 3.122, 17.54], [-4.293, 5.132, 17.624], [-9.298, 7.083, 17.543], [-2.741, 9.15, 17.511], [-5.803, 1.106, 17.525], [-6.227, 3.561, 18.62], [-11.245, 5.555, 18.535], [-4.688, 7.61, 18.589], [-9.685, 9.568, 18.577], [-1.236, 1.605, 18.467], [-8.643, 4.537, 18.914], [-2.099, 6.579, 18.842], [-7.112, 8.57, 18.806], [-10.182, 0.584, 18.856], [-3.652, 2.564, 18.809], [-7.688, 1.829, 19.986], [-1.17, 3.827, 19.902], [-6.125, 5.855, 19.982], [-11.153, 7.828, 19.927], [-4.603, 9.899, 19.894], [-10.119, 2.819, 20.234], [-3.555, 4.83, 20.23], [-8.547, 6.836, 20.198], [-2.021, 8.847, 20.182], [-5.104, 0.832, 20.21], [-5.503, 3.29, 21.224], [-10.49, 5.283, 21.161], [-3.943, 7.318, 21.187], [-8.963, 9.269, 21.192], [-0.514, 1.285, 21.203], [-8.005, 4.295, 21.658], [-1.458, 6.276, 21.598], [-6.457, 8.3, 21.621], [-9.537, 0.305, 21.634], [-3.027, 2.269, 21.61], [-7.612, 1.858, 22.648], [-1.085, 3.799, 22.579], [-6.066, 5.836, 22.632], [-11.053, 7.825, 22.58], [-4.512, 9.84, 22.603], [-10.19, 2.872, 22.918], [-3.65, 4.812, 22.892], [-8.621, 6.846, 22.884], [-2.086, 8.832, 22.87], [-5.204, 0.831, 22.874], [-6.147, 3.584, 23.984], [-11.169, 5.534, 23.872], [-4.6, 7.57, 23.916], [-9.589, 9.561, 23.916], [-1.156, 1.571, 24.012], [-8.754, 4.6, 24.329], [-2.208, 6.548, 24.24], [-7.191, 8.585, 24.34], [-10.287, 0.603, 24.273], [-3.751, 2.545, 24.274], [-8.365, 2.14, 25.299], [-1.819, 4.107, 25.269], [-6.796, 6.133, 25.299], [-11.828, 8.123, 25.201], [-3.315, 0.098, 25.295], [-10.89, 3.077, 25.787], [-4.311, 5.07, 25.696], [-9.313, 7.196, 25.648], [-2.751, 9.099, 25.664], [-5.832, 1.1, 25.719]]}}], "notes_on_the_results": {"notes": ["the chemical potentials given are in the middle of the range that the two crystals allow; the search could add or remove atoms at those, as if from a reservoir, and the interface energy includes what that gained; had the two crystals been their only source, with pure elements left over, the same cells would give about −0.7 J/m², or less if those elements reacted in turn", "in all of its cells the two crystals have mixed, so the interface isn't abrupt: the barrier there is that of the mixed layer found, and not of the contact's own crystal and face, and the interface energy includes the heat of that reaction, as far as this thin cell and short search let it go"]}, "run_times": ["structure search with the learned potential PET-MAD, 3 runs (218 to 277 atoms): 1,215 to 1,577 s each on 16 vCPUs (AMD EPYC).", "r²SCAN relaxation in our DFT code, 2 runs (218 to 226 atoms): 431 to 486 s each on 16 vCPUs (AMD EPYC).", "r²SCAN single point in our DFT code (226 atoms): 370 s on 60 vCPUs (AMD EPYC).", "r²SCAN single point in our DFT code, 2 runs (218 to 277 atoms): 99 to 181 s each on 60 vCPUs (AMD EPYC).", "r²SCAN relaxation in our DFT code (277 atoms): 734 s on 60 vCPUs (AMD EPYC)."]}